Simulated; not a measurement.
{"formula": "Sc3Mn3Al7Si5", "space_group": "P6_3/mmc", "property": "magnetic ground state among collinear orders", "method": {"name": "r²SCAN", "program": "dft", "known_error": "On metals of V to Ni other than oxides and halides in our tests, it told rightly whether a magnet has a net moment or is an antiferromagnet in 82 of 96, made strong magnets' net moments 14% too large on average, and gave moments to 13 of 22 that have no magnetic order. Its competing phases and elements may have used one too. Put on one zero, their energies agreed within 0.13 meV per atom in nine of ten, but about one magnetic run in fifty ended in another state."}, "notes": ["The moments are spins alone, and a site's is that within a sphere whose radius is about 0.4 of its atom's shortest bond."], "caution": "Some of these results are doubtful; see the notes after them.", "structure": {"cell": {"a": 8.278, "c": 8.902}, "sites": [["Sc", "6h", 0.2005, 0.401, 0.25], ["Mn", "6g", 0.5, 0, 0], ["Al", "2b", 0, 0, 0.25], ["Al", "12k", 0.1643, 0.3286, 0.58], ["Si", "4f", "1/3", "2/3", 0.0374], ["Si", "6h", 0.5598, 0.1196, 0.25]], "relaxed_in": "r²SCAN", "starting_structure": "a measured one from the Crystallography Open Database"}, "values": {"magnetic_order": "antiferromagnetic", "kind_of_order_is_decided_in_this_method": true, "net_moment_μB_per_formula_unit": 0.0, "site_moments_μB": {"Mn": [0.58, -0.58]}, "list_of_orders": [{"order": "the ground state's order (spins opposed in none of the Mn–Mn pairs at 4.14 Å and all at 4.45 Å)", "energy_meV_per_magnetic_atom": -7.3}, {"order": "spins opposed in 2/3 of the Mn–Mn pairs at 4.14 Å and none at 4.45 Å (0.6 to 1.0 μB on Mn)", "energy_meV_per_magnetic_atom": -4.0}, {"order": "spins opposed in 1/3 of the Mn–Mn pairs at 4.14 Å and 2/3 at 4.45 Å", "energy_meV_per_magnetic_atom": -3.8}, {"order": "spins opposed in 2/3 of the Mn–Mn pairs at 4.14 Å and 1/3 at 4.45 Å", "energy_meV_per_magnetic_atom": -3.7}, {"order": "parallel spins (0.2 μB on Mn)", "energy_meV_per_magnetic_atom": 0}]}, "ground_state": {"method": "r²SCAN", "program": "dft", "energy_above_hull_meV_per_atom": 9}, "notes_on_the_results": {"notes": ["By their coarse meshes of k-points, the list's energies can be several meV off.", "Spins are parallel out to 4.14 Å, and opposed in all of the Mn–Mn pairs at 4.45 Å and in all at 6.08 Å. The spins form alternating (001) layers, 4.5 Å apart. DFT often gives a metal weak moments that the real one lacks, so this one's may not be real.", "This is the lowest state found from 19 collinear starts. The list's distances and energies, per Mn, are from rougher runs with fewer k-points, on the structure relaxed from parallel spins. With the full k-points, and relaxed only where that promised a gain, this state lies 6.0 meV per Mn below parallel spins. Relaxing this order promised next to no gain, so its structure is the one to which the parallel start relaxed. The list leaves out further states, from −3.1 up."]}}